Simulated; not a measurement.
{"formula": "Cu2ZnSnS4", "space_group": "P-42c", "property": "orbital make-up of the electronic states", "method": {"name": "r²SCAN, with Löwdin's projections of the states", "program": "our DFT code", "known_error": "In our tests on 61 crystals, our DFT code and VASP agreed within 0.05 eV on a centre and 1 point on a share nine times in ten, but another choice of orbitals often changes a share by 10 to 60% of itself, and typically moves a centre by 0.1 eV, or by 0.3 for an early metal's d and 0.7 for a metal's p."}, "notes": ["Our DFT code projects the states on free atoms' orbitals, made orthogonal by Löwdin's method, and our own script averages over energy, so counts and shares are approximate.", "A shell's centre is the mean energy of the middle 80% of its filled states, over all its element's atoms, and its marks are the means around their 10% and 90% points. Its count includes its share of the bonds, so a formally empty shell has one too.", "In our tests against measurement (in arXiv:1505.05245 and arXiv:2007.11150), r²SCAN put the d states of Zn and Cd 1.6 to 3.2 eV too high.", "Energies are from the valence-band top, and states are counted down to −12 eV, or −17 for Zn 3d, Sn 5s, Sn 5p and S 3p. A shell may have gaps between its marks, so its centre is a mean and needn't be a level. Weight in a distant band can pull a mark far out, and the centre too.", "The shares of the highest filled and the lowest empty state are means over any states that are degenerate with them. Those within 0.3 eV can differ, since a flatter band nearby can outweigh that state.", "The rest of the states lies in shells that aren't named, such as most elements' outer s, or in no orbital, as between the atoms. At the lowest empty state it is so large that the named shells are a poor description. Most metals' empty p shells aren't projected on, so their neighbours' counts and shares take in part of that weight.", "These states are calculated without spin–orbit coupling, which would split Sn 5p.", "The remaining notes are on the crystal's structure and ground state.", "r²SCAN puts Cu's and Ag's filled d levels too high, so such a compound's gap is typically 0.6 to 1.1 eV too narrow, and can close."], "caution": "Some of these results are doubtful; see the notes after them.", "structure": {"cell": {"a": 5.414, "c": 10.822}, "sites": [["Cu", "2b", 0.5, 0, 0.25], ["Cu", "2e", 0, 0, 0], ["Zn", "2f", 0.5, 0.5, 0], ["Sn", "2d", 0, 0.5, 0.25], ["S", "8n", 0.235, 0.2571, 0.6209]], "relaxed_in": "r²SCAN", "starting_structure": "a calculated one from the Open Quantum Materials Database"}, "values": {"filled_shells": {"Cu 3d": {"electrons_per_atom": 9.7, "centre_eV": -1.87, "lower_mark_eV": -4.0, "upper_mark_eV": -0.8}, "Zn 3d": {"electrons_per_atom": 10.0, "centre_eV": -7.4, "lower_mark_eV": -7.6, "upper_mark_eV": -6.5}, "Sn 5s": {"electrons_per_atom": 1.2, "centre_eV": -9.21, "lower_mark_eV": -14.8, "upper_mark_eV": -4.4}, "Sn 5p": {"electrons_per_atom": 2.0, "centre_eV": null, "lower_mark_eV": null, "upper_mark_eV": -2.3}, "S 3p": {"electrons_per_atom": 4.9, "centre_eV": -4.19, "lower_mark_eV": -6.7, "upper_mark_eV": -1.2}}, "shares_within_0.3_eV_of_the_valence_band_top_percent": {"Cu 3d": 50, "S 3p": 45, "Sn 5p": 1, "Zn 3d": 1, "the rest": 3}, "shares_within_0.3_eV_of_the_conduction_band_bottom_percent": {"S 3p": 33, "Sn 5s": 21, "Cu 3d": 7, "the rest": 39}, "shares_of_the_highest_filled_state_percent": {"S 3p": 49, "Cu 3d": 49, "Zn 3d": 1, "the rest": 2}, "shares_of_the_lowest_empty_state_percent": {"S 3p": 24, "Sn 5s": 22, "Cu 3d": 4, "the rest": 49}}, "ground_state": {"method": "r²SCAN", "program": "our DFT code", "energy_above_hull_meV_per_atom": 3, "magnetic_order": "none"}, "notes_on_the_results": {"notes": ["Part of Sn 5p lies far down, among the s bands, which pull its lower mark down to −14.0 eV, and can pull its centre too, which comes out at −6.79 eV, so neither is given as a value.", "At the conduction-band bottom the band is so light that few k-points lie near it, so the shares within 0.3 eV of it may be off by 10 points."]}, "run_times": {"this_property": ["Our DFT code, r²SCAN single point with density of states (16 atoms, 108 k-points, 500-point k-mesh for the density of states): 24 s on 16 vCPUs (AMD EPYC)."]}}